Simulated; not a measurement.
{"formula": "Ba3Ho2P4S16", "space_group": "Pbcn", "property": "relaxed structure and ground state", "method": {"name": "BEEF-vdW", "program": "VASP 6.6.1", "in_general": "The crystal is relaxed with density functional theory in VASP, a plane-wave PAW code, using BEEF-vdW, a nonlocal van der Waals functional that was trained on molecules, solids and surfaces, with spin. DFT starts from a learned potential's guess (PET-MAD or PET-OMat) where that lies near the starting structure, and from the starting structure too where the guess goes far. A few collinear magnetic orders are tried wherever a moment survives, and the relaxation keeps the starting symmetry unless such an order lowers it. All this is at 0 K, for perfectly ordered crystals, without zero-point energy, spin–orbit coupling or a Hubbard U. VASP gives the energies, forces and stresses, and our own optimiser moves the atoms and the cell, with the stress corrected for the finite cutoff.", "caveats": ["Holding 4f in the core can leave false steps in formation energy against La and Lu, which keep it in the valence. We haven't measured them in BEEF-vdW. A frozen 4f shell overstates the lanthanides' contraction. In our r²SCAN tests against measured cells, insulators' volumes were typically 2% too large with Pr or Nd and 1 to 2% too small with Dy to Tm, against 0.5% too large with Y, La or Lu.", "Our PAW files hold the 4f electrons of Ho in the core, as those of a trivalent ion, so its 4f moments and levels are left out unless a method treats that shell by name."]}, "notes": ["Ho is calculated as trivalent, with its 4f electrons held in the core, so their moment and levels are left out.", "Holding 4f in the core can leave false steps in formation energy against La and Lu, which keep it in the valence. We haven't measured them in BEEF-vdW. A frozen 4f shell overstates the lanthanides' contraction. In our r²SCAN tests against measured cells, insulators' volumes were typically 2% too large with Pr or Nd and 1 to 2% too small with Dy to Tm, against 0.5% too large with Y, La or Lu."], "values": {"volume_Å3_per_atom": 26.09, "density_g_per_cm3": 3.51, "formation_energy_eV_per_atom": -1.23, "band_gap_eV": 2.49, "least_direct_gap_eV": 2.5, "magnetic_order_without_4f_moments": "none"}, "structure": {"cell": {"a": 19.49, "b": 10.45, "c": 12.809}, "sites": [["Ba", "4c", 0, 0.1148, 0.25], ["Ba", "8d", 0.2264, 0.2086, 0.6051], ["Ho", "8d", 0.073, 0.3725, 0.8876], ["P", "8d", 0.102, 0.4952, 0.1405], ["P", "8d", 0.131, 0.0662, 0.9512], ["S", "8d", 0.0167, 0.3884, 0.0991], ["S", "8d", 0.0325, 0.1223, 0.9159], ["S", "8d", 0.0681, 0.3218, 0.6706], ["S", "8d", 0.1478, 0.0722, 0.111], ["S", "8d", 0.1495, 0.1104, 0.3933], ["S", "8d", 0.151, 0.4351, 0.2694], ["S", "8d", 0.166, 0.4953, 0.5149], ["S", "8d", 0.1902, 0.2117, 0.8851]], "relaxed_in": "BEEF-vdW", "starting_structure": "a measured one from the Crystallography Open Database", "before_relaxation": {"space_group": "Pbcn", "cell": {"a": 19.088, "b": 10.248, "c": 12.565}, "sites": [["Ba", "4c", 0, 0.1194, 0.25], ["Ba", "8d", 0.2275, 0.2105, 0.6114], ["Ho", "8d", 0.0733, 0.372, 0.8869], ["P", "8d", 0.1023, 0.4949, 0.1396], ["P", "8d", 0.131, 0.0621, 0.9515], ["S", "8d", 0.0157, 0.3869, 0.0988], ["S", "8d", 0.0315, 0.1194, 0.9145], ["S", "8d", 0.0691, 0.3194, 0.6691], ["S", "8d", 0.1469, 0.0697, 0.113], ["S", "8d", 0.1502, 0.1173, 0.3942], ["S", "8d", 0.1522, 0.4328, 0.2698], ["S", "8d", 0.1677, 0.494, 0.5137], ["S", "8d", 0.1921, 0.2078, 0.8853]]}}, "measured": ["The calculation began from the structure of COD 4000673 (Klawitter et al., Chemistry of Materials, 2005, doi:10.1021/cm051860n)."], "notes_on_the_results": {"notes": ["Relaxed Ba₃Ho₂P₄S₁₆: space group Pbcn, 100 atoms in the primitive cell, 26.09 Å³ per atom, 3.51 g/cm³", "Neighbours: Ba1 has 8 S at 3.33 to 3.47 Å [distorted BaS₈ cube]. Ba2 has 9 S at 3.26 to 3.66 Å. Ho has 8 S at 2.75 to 3.05 Å. P1 and P2 have 4 S at 2.01 to 2.09 Å. S1 and S3 have 1 P at 2.06 to 2.07 Å, 2 Ho at 2.83 to 3.05 Å and 1 Ba at 3.41 to 3.47 Å. S2 and S6 have 1 P at 2.01 to 2.06 Å, 1 Ho at 2.75 to 2.94 Å and 1 Ba at 3.33 to 3.52 Å. S4 has 1 P at 2.07 Å and 3 Ba (1 at 3.31, 1 at 3.36 and 1 at 3.42 Å). S5 has 1 P at 2.02 Å and 2 Ba at 3.26 and 3.44 Å. S7 and S8 have 1 P at 2.04 to 2.09 Å, 1 Ho at 2.80 to 2.84 Å and 2 Ba at 3.27 to 3.66 Å. The shortest Ba–P distance is 3.95 Å.", "Formation energy: −1.230 eV per atom, from bcc Ba (space group Im-3m), hcp Ho (space group P6_3/mmc), black P (space group Cmce; measured enthalpies usually start from red P or else from white P, which lies higher) and orthorhombic S₈ (space group Fddd).", "Magnetism: no moments survive from a start with parallel spins. Ho's 4f moment is left out, since its 4f electrons are held in the core.", "Band gap (BEEF-vdW): 2.49 eV, indirect, from Γ to a point near k = (0.04, 0.27, 0.23). At their nearest, the two edges' k-points lie 0.20 Å⁻¹ apart. The least direct gap is 2.50 eV, at a point near k = (0, 0, 0.17). Here k is in the reciprocal axes of the conventional cell."]}, "run_times": {"this_calculation": ["The learned potential PET-OMat, first guess at the structure, which DFT may not use (100 atoms): 23 s on 4 vCPUs (AMD EPYC).", "VASP, BEEF-vdW single point, 2 runs (100 atoms): 30 min (12 k-points) and 32 min (4 k-points, spin-polarised, light settings) on 32 vCPUs (AMD EPYC).", "The learned potential PET-OMat, finite-difference Hessian to precondition DFT's relaxation (100 atoms): 26 s on 4 vCPUs (AMD EPYC).", "VASP, BEEF-vdW relaxation (100 atoms, 4 k-points, 4 steps): 99 min on 32 vCPUs (AMD EPYC).", "VASP, BEEF-vdW single point with band energies (100 atoms, 4 k-points, bands at 73 k-points): 3.7 h on 32 vCPUs (AMD EPYC).", "Together these used 205 vCPU-hours."]}}